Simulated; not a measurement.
{"property": "XPS core-level shifts at a defect", "host": "diamond", "formula": "C", "space_group": "Fd-3m", "defect": "S on a site of C next to an interstitial C", "symbol": "S_C–C_i(+2)", "charge": 2, "series": ["Core-level shifts of S in diamond", "Core-level shifts of the host's atoms around a guest on a site of C next to an interstitial C in diamond"], "method": "Every value is calculated by DFT, and not measured, in the plane-wave PAW program VASP 6.6.1. The cell has 216 sites, on a lattice from r²SCAN in our DFT code, with one mean-value k-point, a cutoff of 410 eV and the PAW files C and S_GW. The start is the lowest state of this charge in an earlier search of many sites, shapes and spins, in r²SCAN and HSE06, and in further HSE06 relaxations that bettered it. Its relaxation is in the meta-GGA r²SCAN, as a closed shell. That state's bonds, charges and core levels are used to choose at most three atoms, within 5.5 Å of the defect. On that structure, r²SCAN, the screened hybrid HSE06 and the GGA PBEsol give each one's binding energy as the difference of two total energies (ΔSCF), without and with a whole core hole. Its electron leaves the cell, the valence electrons relax, and the atoms and the other core electrons are held. The hole has no spin, and there is no spin–orbit coupling. Such an energy holds a constant of the PAW file, so only its shift is given, from a reference in the same supercell. Our own code aligns each cell with the perfect one by its far atoms' core levels, and takes out the potential of a charged defect's images, as Kumagai and Oba's point charges (Phys. Rev. B 89, 195205) in the crystal's calculated static permittivity. The warm-ups start from neutral atoms' density, which in a charged cell draws a harmless warning from VASP's mixer (BRMIX).", "definitions": "A positive shift is to a higher binding energy. It's that between two peaks of one sample, with one Fermi level, in the limit of few defects. A defect that moves the Fermi level also moves all the peaks together, which isn't counted. A charged defect's own potential is counted, with no screening by free carriers or by a nearby defect of the other sign. The initial-state part is from the Kohn–Sham core level in the ground state, and the screening part is the rest, which is negative where the electrons screen the hole better than at the reference. The final state is the one that an SCF with a closed shell reached, and there are no satellites, widths or intensities. Few atoms lie beside a dilute defect, so a shift doesn't show that its peak could be seen. A small v is a vacancy.", "lab_check": "This method missed its lab check, whose mark was a mean miss of 25%. On 36 shifts of a host's atom with one or two known bonds changed, r²SCAN's mean miss was 0.63 eV, or 56% of the measured shifts' mean size (59% in HSE06 and 52% in PBEsol). Of the 34 that were measured at 0.3 eV or more, it gave 33 the right sign and 1 almost no shift, but it gave the smaller shift of Si–H in silicon the wrong sign. All are lines of O, C, Si, Ge or As, so no metal's line was checked, and none was measured at a lone defect in a bulk crystal. They are of the same bond at a surface, at an interface or in a film, where its strain, screening and charge differ. Our shift was too large in 13 of the 14 where our defect was charged (mostly O–H), and too small in 15 of the 22 where it was neutral. On 6 shifts between two forms of a guest, mostly in heavily doped or implanted samples, r²SCAN's mean miss was 2.55 eV (89%), with every sign right. Most of that miss is from two shifts in SiO₂ between forms of opposite charge, which it made about 2.5 times too large.", "known_error": "In our tests in r²SCAN, a cell about twice as large moved 35 shifts at 16 charged defects by a mean 0.02 eV (1.5% of their mean size) and at most 0.08, and 12 shifts at 6 neutral ones by a mean 0.04 eV (6%) and at most 0.15, at a deep defect in silicon. A cutoff of 600 eV with harder PAW files for the light elements moved 20 shifts by a mean 0.01 eV (0.7%). Like atoms' core levels in the perfect cells differ by up to 0.04 eV, and mostly by under 0.01, so a shift of under 0.1 eV means little. Searching 61 defects again, with three times the random moves, found a lower state at 7 of their 183 stable charges (4%).", "notes": ["With one k-point, atoms that should be alike beside a deep defect in silicon can differ in their places and shifts, and the most shifted of them is the one given. This host has shown the same error.", "In our tests on a few gas molecules, the frozen core of this PAW file for S made S 2p shifts about 6% larger than all-electron ΔSCF's in PySCF."], "lines": [{"line": "S 2p", "atom": "S1", "which": "the defect's own S", "neighbours_in_r²SCAN": "5 C at 1.72 to 1.92 Å", "against": "the line of S_C(+2) in the same crystal", "shift_eV": {"r²SCAN": -1.25, "HSE06": -1.23, "PBEsol": -1.26}, "agreement_between_methods": "The three methods agree on the sign. They span 0.03 eV, or 2% of their mean size.", "parts_in_r²SCAN_eV": {"initial_state": -1.15, "screening": -0.1}, "alignment_and_images_included_in_r²SCAN_eV": 0.03, "reference_sites_in_r²SCAN": [{"neighbours": "4 C at 1.70 Å"}]}, {"line": "C 1s", "atom": "C2", "which": "part of the defect itself, on no site of C's own or sharing one", "neighbours_in_r²SCAN": "3 C at 1.32 to 1.47 Å and 1 S at 1.92 Å", "against": "the line of C in the perfect crystal", "note": "With the hole the far atoms feel only part of the charge that they do of a hole in the perfect crystal (72% in r²SCAN and 67% in PBEsol). So some charge may have fallen towards that hole, or another final state may lie close by, and this shift is less sure.", "shift_eV": {"r²SCAN": 0.19, "HSE06": 0.26, "PBEsol": 0.17}, "agreement_between_methods": "The three methods agree on the sign. They span 0.09 eV, or 44% of their mean size.", "parts_in_r²SCAN_eV": {"initial_state": 0.54, "screening": -0.35}, "alignment_and_images_included_in_r²SCAN_eV": 1.4, "reference_sites_in_r²SCAN": [{"neighbours": "4 C at 1.54 Å"}]}, {"line": "C 1s", "atom": "C3", "which": "of the C at and around the defect, the one with the largest initial-state shift, which is bonded to the defect's own C", "neighbours_in_r²SCAN": "3 C at 1.32 to 1.40 Å", "against": "the line of C in the perfect crystal", "no_value": {"r²SCAN": "With the core hole, holes spilt into the valence band."}}], "structure_in_r²SCAN": {"shape": "One S lies 0.30 Å from a 4-fold site of C, with 5 C at 1.72 to 1.92 Å. One C lies 0.71 Å from a 4-fold site of C, with 3 C at 1.32 to 1.47 Å and 1 S at 1.92 Å. Those two atoms are 1.92 Å apart. Of the host's other atoms, these have drawn apart: C–C from 1.54 to 2.19 Å and C–C from 1.54 to 2.19 Å.", "largest_force_eV_per_Å": 0.01, "triplet_above_the_closed_shell_at_this_structure_and_k_point_eV": 0.99, "nearest_and_most_shifted_atoms": {"columns": "atom, x, y and z (Å from the defect's middle), and initial-state shift (eV; C 1s and S 2p) from its own site in the perfect crystal, or for one of the defect's own atoms from its reference", "rows": ["S1 -0.652 -0.269 0.653 -1.15", "C2 0.652 0.269 -0.652 +0.54", "C3 0.951 -0.982 -0.950 +2.36", "C4 -0.044 0.751 -1.848 +1.77", "C5 1.848 0.751 0.044 +1.77", "C6 0.143 0.676 1.848 +2.29", "C7 -1.847 0.676 -0.143 +2.29", "C8 0.086 -1.673 -0.085 +2.01", "C9 -1.767 -1.258 1.768 +1.55", "C10 -0.949 1.597 -0.972 +1.74", "C11 0.973 1.596 0.950 +1.74", "C12 0.010 2.418 -0.010 +1.59", "C13 1.876 -1.381 -1.876 +1.83", "C14 2.723 1.508 -0.914 +1.27", "C15 0.914 1.509 -2.723 +1.27", "C16 -2.670 -0.331 -0.949 +1.77", "C17 -0.917 -2.284 -0.965 +1.86", "C18 0.965 -2.284 0.918 +1.86", "C19 -1.746 -1.236 -1.807 +1.78"]}, "references": {"S_C(+2)": "One S lies on a 4-fold site of C, with 4 C at 1.70 Å."}, "primitive_cell_Å": ["0.0000 1.7799 -1.7799", "-1.7799 -1.7799 0.0000", "0.0000 1.7799 1.7799"], "supercell_matrix": [[-3, 0, 3], [-3, 0, -3], [-3, -6, -3]], "nearest_image_Å": 10.7}, "run_times": ["r²SCAN relaxation in VASP, with core levels and a triplet's single point, 2 runs (216 to 217 atoms): 302 to 480 s each on 16 vCPUs (AMD EPYC, Intel Xeon).", "r²SCAN relaxation of the perfect cell in VASP, with core levels and Bader charges (216 atoms): 156 s on 16 vCPUs (AMD EPYC).", "r²SCAN single point in VASP, and its Bader charges in critic2 (216 atoms): 141 s on 16 vCPUs (AMD EPYC).", "r²SCAN single points without a core hole and with each, in VASP, from a semilocal warm-up, 3 runs (216 to 217 atoms): 184 to 451 s each on 16 vCPUs (AMD EPYC).", "HSE06 single point without a core hole, in VASP, from a semilocal warm-up, 3 runs (216 to 217 atoms): 356 to 385 s each on 16 vCPUs (AMD EPYC, Intel Xeon).", "HSE06 single point with a core hole, in VASP, from a semilocal warm-up, 4 runs (216 to 217 atoms): 237 to 500 s each on 16 vCPUs (AMD EPYC, Intel Xeon).", "PBEsol single points without a core hole and with each, in VASP, from a semilocal warm-up, 3 runs (216 to 217 atoms): 126 to 220 s each on 16 vCPUs (AMD EPYC).", "PBEsol single point without a core hole, in VASP, from a semilocal warm-up (216 atoms): 80 s on 16 vCPUs (AMD EPYC)."]}